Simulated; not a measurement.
{"formula": "La5Cu2Zn5", "space_group": "C2/m", "property": "Bader charges", "method": {"name": "r²SCAN, with Bader's analysis of the density", "program": "our DFT code", "known_error": "In our tests on over 100 crystals, our DFT code's and VASP's mean charges of an element differed by 0.01 e in the median, and by about 0.3 e at most, in perchlorates, where our DFT code's match a calculation with all the electrons."}, "notes": ["Sites are numbered by element in the order of the structure's list, and are given only where an element's atoms differ by 0.05 e or more.", "A Bader charge is not an oxidation state: in a salt it's usually smaller, and in an alloy it also counts how the atoms share the space.", "Our own script averages the atoms' charges, and gives any maximum of the density on a bond between two like atoms of a non-metal or metalloid to those atoms.", "Electrons between the atoms, as in an electride, count as an atom's unless the density has a maximum there."], "values": {"mean_charges_e": {"La": 1.23, "Cu": -0.85, "Zn": -0.89}, "charges_of_unlike_sites_e": {"La1": 1.35, "La2": 1.2, "La3": 1.2, "Zn1": -0.88, "Zn2": -0.69, "Zn3": -1.09}, "mean_basin_volumes_Å3": {"La": 25.5, "Cu": 20.5, "Zn": 25.4}}, "structure": {"cell": {"a": 16.043, "b": 4.373, "c": 11.712, "beta": 133.99}, "sites": [["La", "2a", 0, 0, 0], ["La", "4i", 0.1029, 0, 0.4065], ["La", "4i", 0.1903, 0, 0.8053], ["Cu", "4i", 0.3483, 0, 0.7354], ["Zn", "2d", 0, 0.5, 0.5], ["Zn", "4i", 0.2602, 0, 0.3325], ["Zn", "4i", 0.4415, 0, 0.1494]], "relaxed_in": "r²SCAN", "starting_structure": "a calculated one from the Alexandria database"}, "ground_state": {"method": "r²SCAN", "program": "our DFT code", "energy_above_hull_meV_per_atom": 68, "magnetic_order": "none"}, "run_times": {"this_property": ["Our DFT code, r²SCAN single point with Bader charges (12 atoms, 324 k-points): 28 s on 16 vCPUs (AMD EPYC)."]}}